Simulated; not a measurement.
{"formula": "C15H13BrCl2N2O3", "space_group": "P-1", "property": "relaxed structure and formation energy", "method": {"name": "r²SCAN+rVV10", "program": "dft", "known_error": "On molecular and organic crystals with hydrogen in our tests, none with a Hubbard U, it put 14 formation energies 0.1 eV per atom below their measured enthalpies, and made volumes 5% too small, on average. Its competing phases and elements may have used any of our builds. Put on one zero, their energies agreed within 0.13 meV per atom in nine of ten, but about one magnetic run in fifty ended in another state."}, "notes": ["The hull is built from a list of measured and predicted phases of these elements, in the same method. Most of those were relaxed by a learned potential and then loosely by DFT, which in a few left the potential's cell as it was.", "The formation energy leaves out zero-point energy, which matters with so much hydrogen, and in our tests those of compounds rich in N–H bonds lay 0.06 to 0.19 eV per atom below their measured enthalpies.", "The cohesive energy is relative to free atoms, and not to free molecules.", "An organic compound can lie far above the hull and still keep, since its bonds change only over high barriers.", "The groups are judged by their atoms' distances, and leave out bonds to metals.", "A label such as C1 counts that element's sites, in the structure's order.", "The formation energy is relative to graphite, H₂ molecules, O₂ molecules, N₂ molecules, solid Br₂ and Cl₂ molecules.", "Our list of phases has no other structure of this formula, so none was compared.", "In a crystal of molecules, the gap in r²SCAN+rVV10 was typically 35 to 45% narrower than by G₀W₀ in our tests."], "values": {"formation_energy_eV_per_atom": -0.243, "energy_above_hull_meV_per_atom": 258, "cohesive_energy_eV_per_atom": 4.92, "band_gap_eV": 2.99, "gap_is_direct": true, "least_direct_gap_eV": 2.99, "density_g_per_cm3": 1.85, "volume_Å3_per_atom": 10.45, "magnetic_order": "none", "covalent_groups_of_non_metals_per_formula_unit": {"C8H9BrN2O": 1, "C7H4Cl2O2": 1}, "dimensions_of_bonding": 0, "is_polar": false, "nearest_neighbours_Å": {"H–N": 1.02, "H–O": 1.05, "C–H": 1.08, "C–O": 1.22, "C–N": 1.34, "C–C": 1.38, "C–Cl": 1.72, "C–Br": 1.89}, "neighbours": {"C1": "3 H at 1.09 Å and 1 C at 1.52 Å", "C2": "2 O at 1.23 and 1.32 Å (124° apart) and 1 C at 1.48 Å", "C3": "3 C (2 at 1.39 and 1 at 1.48 Å)", "C4, C8, C11, C12 and C14": "1 H at 1.08 Å and 2 C at 1.38 to 1.40 Å (C–C–C 119 to 120°)", "C5": "2 H at 1.09 and 1.10 Å (105° apart) and 2 C at 1.51 and 1.52 Å (C–C–C 113°)", "C6": "1 O at 1.22 Å, 1 N at 1.38 Å and 1 C at 1.51 Å", "C7": "1 H at 1.09 Å, 1 N at 1.34 Å and 1 C at 1.38 Å (N–C–C 122°)", "C9 and C13": "2 C at 1.39 to 1.40 Å (120° apart) and 1 Cl at 1.72 Å", "C10": "2 C at 1.38 and 1.39 Å (119° apart) and 1 Br at 1.89 Å", "C15": "2 N at 1.34 and 1.38 Å and 1 C at 1.40 Å", "H1, H2, H3, H4, H6, H7, H8, H9, H10, H11 and H13": "1 C at 1.08 to 1.10 Å", "H5": "1 O at 1.05 Å, facing 1 N at 1.56 Å (O–H···N 170°)", "H12": "1 N at 1.02 Å, facing 1 O at 1.87 Å (N–H···O 174°)", "O1": "1 H at 1.05 Å and 1 C at 1.32 Å", "O2 and O3": "1 C at 1.22 to 1.23 Å", "N1": "2 C at 1.34 Å (120° apart)", "N2": "1 H at 1.02 Å and 2 C at 1.38 Å (C–N–C 128°)", "Br": "1 C at 1.89 Å", "Cl1 and Cl2": "1 C at 1.72 Å"}, "lowest_mixture_of_other_formulas": [{"formula": "C", "share_of_atoms": 0.403}, {"formula": "NH4Br", "space_group": "P-43m", "share_of_atoms": 0.167, "formation_energy_eV_per_atom": -0.6, "structure_is_from": "the Materials Project"}, {"formula": "NH4Cl", "space_group": "P-43m", "share_of_atoms": 0.167, "formation_energy_eV_per_atom": -0.706, "structure_is_from": "the Materials Project"}, {"formula": "(H3O)Cl·2H2O", "space_group": "Cc", "share_of_atoms": 0.153, "formation_energy_eV_per_atom": -1.036, "structure_is_from": "the Materials Project"}, {"formula": "(H3O)Cl", "space_group": "R3m", "share_of_atoms": 0.069, "formation_energy_eV_per_atom": -0.969, "structure_is_from": "the Materials Project"}, {"formula": "CO2", "space_group": "Pa-3", "share_of_atoms": 0.042, "formation_energy_eV_per_atom": -1.384, "structure_is_from": "the Materials Project"}], "energy_above_that_mixture_meV_per_atom": 258}, "structure": {"cell": {"a": 3.804, "b": 12.344, "c": 16.699, "alpha": 73.91, "beta": 87.48, "gamma": 87.47}, "sites": [["C", "2i", 0.0117, 0.3858, 0.3359], ["C", "2i", 0.0607, 0.8469, 0.8876], ["C", "2i", 0.125, 0.1998, 0.0309], ["C", "2i", 0.1599, 0.316, 0.0014], ["C", "2i", 0.174, 0.3059, 0.2889], ["C", "2i", 0.201, 0.1852, 0.3422], ["C", "2i", 0.239, 0.155, 0.6899], ["C", "2i", 0.259, 0.1298, 0.9834], ["C", "2i", 0.3267, 0.3618, 0.9247], ["C", "2i", 0.3326, 0.2226, 0.6117], ["C", "2i", 0.374, 0.9378, 0.4178], ["C", "2i", 0.4202, 0.1753, 0.906], ["C", "2i", 0.4533, 0.2915, 0.8763], ["C", "2i", 0.4705, 0.8245, 0.4429], ["C", "2i", 0.4764, 0.0013, 0.3377], ["H", "2i", -0.0635, 0.4663, 0.2927], ["H", "2i", 0.0182, 0.306, 0.2352], ["H", "2i", 0.0586, 0.3704, 0.0386], ["H", "2i", 0.082, 0.1881, 0.7342], ["H", "2i", 0.1705, 0.9852, 0.802], ["H", "2i", 0.1942, 0.4015, 0.3798], ["H", "2i", 0.2229, 0.6494, 0.6281], ["H", "2i", 0.233, 0.0396, 0.0067], ["H", "2i", 0.2219, 0.9763, 0.4591], ["H", "2i", 0.3897, 0.7749, 0.5046], ["H", "2i", 0.4342, 0.3326, 0.2623], ["H", "2i", 0.5139, 0.1512, 0.2478], ["H", "2i", 0.4767, 0.8787, 0.1314], ["O", "2i", 0.0366, 0.9576, 0.8598], ["O", "2i", 0.0543, 0.1528, 0.4108], ["O", "2i", 0.2244, 0.7866, 0.8503], ["N", "2i", 0.3339, 0.0456, 0.7146], ["N", "2i", 0.3967, 0.1151, 0.3049], ["Br", "2i", 0.1827, 0.3761, 0.5796], ["Cl", "2i", 0.3533, 0.6526, 0.2206], ["Cl", "2i", 0.3769, 0.5056, 0.8901]], "relaxed_in": "r²SCAN+rVV10", "before_relaxation": {"source": "a measured one from the Crystallography Open Database", "space_group": "P-1", "cell": {"a": 3.902, "b": 12.545, "c": 16.926, "alpha": 73.13, "beta": 86.43, "gamma": 85.88}, "sites": [["C", "2i", 0.0177, 0.3842, 0.3363], ["C", "2i", 0.0632, 0.8461, 0.8873], ["C", "2i", 0.1216, 0.2, 0.0311], ["C", "2i", 0.1577, 0.3149, 0.0017], ["C", "2i", 0.1751, 0.3048, 0.2888], ["C", "2i", 0.1993, 0.1844, 0.3418], ["C", "2i", 0.2401, 0.1549, 0.6886], ["C", "2i", 0.2528, 0.1303, 0.984], ["C", "2i", 0.3235, 0.3597, 0.9253], ["C", "2i", 0.3369, 0.2224, 0.6113], ["C", "2i", 0.3674, 0.9372, 0.4171], ["C", "2i", 0.4143, 0.1751, 0.9071], ["C", "2i", 0.4484, 0.2896, 0.8776], ["C", "2i", 0.4628, 0.8245, 0.4424], ["C", "2i", 0.4743, 0.0007, 0.3379], ["H", "2i", 0.0074, 0.4606, 0.2994], ["H", "2i", 0.0336, 0.3107, 0.241], ["H", "2i", 0.0692, 0.3623, 0.0338], ["H", "2i", 0.1031, 0.1869, 0.7251], ["H", "2i", 0.149, 0.9782, 0.8102], ["H", "2i", 0.1597, 0.3801, 0.3829], ["H", "2i", 0.2151, 0.6372, 0.6431], ["H", "2i", 0.2316, 0.052, 0.0046], ["H", "2i", 0.2317, 0.971, 0.4528], ["H", "2i", 0.3925, 0.7796, 0.4957], ["H", "2i", 0.4083, 0.3277, 0.2672], ["H", "2i", 0.492, 0.1435, 0.2591], ["H", "2i", 0.499, 0.8723, 0.1251], ["O", "2i", 0.0422, 0.956, 0.8601], ["O", "2i", 0.0517, 0.1521, 0.4092], ["O", "2i", 0.22, 0.7861, 0.8499], ["N", "2i", 0.3329, 0.0455, 0.7137], ["N", "2i", 0.3963, 0.1146, 0.305], ["Br", "2i", 0.1912, 0.3752, 0.5794], ["Cl", "2i", 0.3569, 0.6555, 0.2189], ["Cl", "2i", 0.3744, 0.5019, 0.8904]]}}, "measured": ["Measured at 120 K: a = 3.902 Å, b = 12.545 Å, c = 16.926 Å, α = 73.13°, β = 86.43° and γ = 85.88° (CrystEngComm, 2010; COD 7212758). The relaxed volume is 4.8% smaller. In the measured cell, the relaxed fractional coordinates put every atom but H within 0.05 Å of its measured place, and every H within 0.31 Å. A measured place of H is often rough, above all where it was found with X-rays, which hardly see H and put it too near the atom that it is bonded to."], "notes_on_the_results": {"notes": ["DFT reaches this structure both by itself and after a learned potential has taken the relaxation's first steps. No distortion of lower symmetry was looked for, except any that an order of spins or orbitals brings, so the crystal may be unstable against one.", "The strongest bonds, judged by their lengths, form separate C₈H₉ON₂Br and C₇H₄O₂Cl₂ groups, and the shortest contact between those is H–N at 1.56 Å. Between atoms other than H it is O–N at 2.60 Å.", "No moments survive from a start with parallel spins.", "The band gap is direct, at the zone-boundary point k = (0, 0.5, 0). Here k is in the reciprocal axes of the conventional cell."]}, "run_times": {"relaxation_and_ground_state": ["The learned potential PET-MAD, first guess at the structure, which DFT may not use (72 atoms): 62 s on 4 vCPUs (AMD EPYC).", "r²SCAN+rVV10 single point, 2 runs (72 atoms, 16 k-points, spin-polarised): 13 to 17 s each on 16 vCPUs (AMD EPYC).", "r²SCAN+rVV10 relaxation, 4 runs (72 atoms): from 12 s (16 k-points, 2 steps) to 43 s (16 k-points, 16 steps) on 16 vCPUs (AMD EPYC), summing to 1.7 min.", "r²SCAN+rVV10 single point with band energies, 2 runs (72 atoms, 16 k-points): 16 s (bands at 25 k-points) and 33 s (bands at 68 k-points) on 16 vCPUs (AMD EPYC).", "Together these used 52 vCPU-minutes."]}}